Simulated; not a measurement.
{"formula": "Sc3InS6", "space_group": "R3", "property": "point defect", "of": {"defect": "F on S's site", "site": ["S", "9b", 0.0015, 0.69, 0.5972]}, "method": {"name": "HSE06 supercell at one k-point, with the atoms held where r²SCAN left them after a search in PBEsol, and corrected for its size", "program": "VASP 6.6.1, with our DFT code for the band gap and the permittivities, and pydefect 0.10.1 for the correction"}, "notes": ["Only the nearest neighbours are listed, so longer bonds may be left out.", "The remaining notes are on the crystal's structure and ground state.", "The gap in r²SCAN is typically 20 to 30% too narrow, by our tests."], "caution": "Some of these results are doubtful; see the notes after them.", "values": {"host_band_gap_eV": 2.4, "stable_charges": [1, 0], "transition_levels": [{"charges": "+1/0", "above_valence_band_eV": 2.38, "below_conduction_band_eV": 0.03, "kind": "shallow donor"}]}, "structure": {"cell": {"a": 6.495, "c": 17.626}, "sites": [["Sc", "3a", 0, 0, 0], ["Sc", "3a", 0, 0, 0.1958], ["Sc", "3a", 0, 0, 0.5049], ["In", "3a", 0, 0, 0.7017], ["S", "9b", 0.0015, 0.69, 0.5972], ["S", "9b", 0.0107, 0.3102, 0.0975]], "relaxed_in": "r²SCAN", "starting_structure": "a calculated one from the Alexandria database"}, "ground_state": {"method": "r²SCAN", "program": "our DFT code", "energy_above_hull_meV_per_atom": 45, "magnetic_order": "none"}, "notes_on_the_results": {"notes": ["Charges from +1 to −1 were calculated, in a supercell of 50 atoms whose images lie 9.5 Å apart. There, at one mean-value k-point, away from Γ, VASP relaxed 13 defect structures with PBEsol, and then, with r²SCAN, the best at each charge that the defect held. A relaxation stops, often at its first step in the second functional, once it is predicted to gain under 4 meV more in the first or 8 meV in the second, and that gain is counted. One that runs out of steps may have up to 50 meV left. The size correction (after Kumagai and Oba) uses a static permittivity of 20 to 23 by axis. Of two sites it is on the one that is lowest at a charge of +1, by 0.07 eV in PBEsol. Its other charges were started only there, and on another site its levels may differ.", "VASP then ran HSE06 on two of the defect's structures and on the perfect cell, with the atoms held. Those are the states that were stable in r²SCAN or might become so, and the hybrid hasn't tested any other charge. The valence-band top is the perfect cell's highest level, moved by r²SCAN's step from its k-point to the true top, and the gap of 2.4 eV is HSE06's by our DFT code.", "As the Fermi level rises through the gap, the defect's charge goes from +1 to 0. (+1/0) is shallow: no deeper state of its electron was found, and a hydrogen-like model with a calculated band mass of 0.79 free-electron masses binds it by roughly 0.025 eV. No negative state was found to be stable in the gap (though −1 misses by only 0.01 eV).", "Counting from the valence-band top, the study from r²SCAN's energies, in the same gap, has (+1/−1) at 2.27 eV. Not all of that study's levels are settled.", "At a charge of +1, it has 2 Sc at 2.11 Å, where S had 3 Sc at 2.55 to 2.59 Å and 1 In at 2.73 Å (of which 1 Sc is now 3.25 Å away and 1 In is now 3.52 Å away), and lies 0.5 Å off the site.", "At a charge of −1 the extra electrons spread widely from each of the search's usual starting structures that settled in PBEsol, whose conduction band lies too low. So four distorted starting structures were relaxed again at a k-point where that band lies 0.23 eV higher. The lowest structure that kept those electrons localised was relaxed in r²SCAN at the usual k-point, and kept them there too.", "A shallow level's depth isn't the hybrid's own, since the model takes its mass and permittivity from the study in r²SCAN. HSE06 often makes so wide a gap too narrow, by a few tenths of an eV or, in the widest, by over 2 eV, so levels may lie further from one edge or both than is given, and one just inside the true gap may be missed."], "on_the_method": {"known_error": "Twenty donors' levels were 0.13 eV from measured ones on average, but the eight deeper than 0.1 eV were 0.3 off and the worst 1.2."}}, "run_times": {"this_property": ["Our DFT code, r²SCAN single point (10 atoms, 50 k-points): 7 s on 4 vCPUs (Intel Xeon 6975P-C).", "Our DFT code, HSE06 single point with band energies (10 atoms, 50 k-points, bands at 2 k-points): 57 s on 16 vCPUs (AMD EPYC).", "Our DFT code, r²SCAN single point with band energies (10 atoms, 98 k-points, bands at 4 k-points): 12 s on 4 vCPUs (Intel Xeon Platinum 8259CL).", "Our DFT code, r²SCAN DFPT Γ-point phonons, permittivity and Born charges with their ground state (10 atoms, 81 k-points, further k-points of its own for the field's response): 5 s on one H100 GPU.", "pydefect, finite-size charge corrections, 14 runs: 2 to 3 s each on 4 vCPUs (AMD EPYC), summing to 31 s.", "Its runs, timed or not, include those on the perfect crystal, and the semilocal search for the defect's structures."]}}